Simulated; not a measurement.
{"formula": "Na2SO4", "space_group": "Pnma", "property": "effective masses", "method": {"name": "r²SCAN without spin–orbit coupling or phonons, as the bare bands' conductivity masses, averaged over each edge's carriers at 300 K", "program": "The DFT code and BoltzTraP2 26.3.1", "known_error": "We have no test on bands as narrow as its holes', whose masses depend strongly on the functional, and whose real carriers often hop as small polarons, while in our tests the electrons' masses of 12 semiconductors were 8% off HSE06's."}, "notes": ["A carrier's mass is the harmonic mean over directions.", "The distance to the next band is the least at one k-point, among the states within 0.1 eV of the edge.", "Coordinates of k are in the reciprocal axes of the conventional cell.", "The remaining notes are on the crystal's structure and ground state.", "A real form can lie above another if it is made at high pressure or temperature. DFT can also misrank two forms, as r²SCAN puts rutile above anatase, and hcp Co above bcc.", "The gap in r²SCAN is typically 20 to 30% too narrow, by our tests."], "values": {"electron_mass_mₑ": 0.53, "electron_masses_by_direction_mₑ": {"along c": 0.52, "along a": 0.53, "along b": 0.55}, "electron_density_of_states_mass_mₑ": 0.53, "effective_density_of_conduction_states_at_300_K_per_cm3": 9.6e+18, "conduction_bottom_at": "Γ", "distance_to_the_next_conduction_band_eV": 1.46, "hole_mass_mₑ": 8.0, "hole_masses_by_direction_mₑ": {"along b": 5.3, "along c": 7.6, "along a": 17}, "hole_density_of_states_mass_mₑ": 11, "effective_density_of_valence_states_at_300_K_per_cm3": 9.6e+20, "valence_top_at": "near k = (0, 0, 0.4)", "distance_to_the_next_valence_band_eV": 0.0}, "structure": {"cell": {"a": 9.481, "b": 6.976, "c": 5.217}, "sites": [["Na", "4a", 0, 0, 0], ["Na", "4c", 0.1436, 0.25, 0.4823], ["S", "4c", 0.3207, 0.25, 0.9892], ["O", "4c", 0.1639, 0.25, 0.9685], ["O", "4c", 0.3641, 0.25, 0.2631], ["O", "8d", 0.1231, 0.5773, 0.3616]], "relaxed_in": "r²SCAN", "starting_structure": "a calculated one from the Materials Project"}, "ground_state": {"method": "r²SCAN", "program": "dft", "energy_above_hull_meV_per_atom": 6, "magnetic_order": "none"}, "notes_on_the_results": {"notes": ["The remaining notes are on the crystal's structure and ground state.", "The crystal lies 6 meV per atom above another structure of this formula, a measured one (COD 9004092) in space group Fddd."]}, "run_times": {"this_property": ["r²SCAN single point with band energies, 5 runs (28 atoms, 36 k-points): from 9 s (bands at 39 k-points) to 29 s (bands at 320 k-points) on 16 vCPUs (AMD EPYC), summing to 98 s.", "r²SCAN single point with band energies (28 atoms, 36 k-points, bands at 1 k-point): 12 s on 4 vCPUs (AMD EPYC).", "BoltzTraP2, band interpolation and Boltzmann transport (28 atoms, 13 bands, 291 irreducible k-points): 8 s on 4 vCPUs (AMD EPYC).", "Together these used 27 vCPU-minutes."]}}